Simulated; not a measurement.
{"material": "amorphous Hf₀.₉Si₀.₁O₂ on 4H-SiC", "family": "amorphous insulators on GaN and silicon carbide", "design": {"channel": "4H-SiC", "host": "Hf", "guest": "Si", "share": 0.1, "nitrogen": 0}, "what": "one periodic stack of amorphous Hf₀.₉Si₀.₁O₂ and 4H-SiC(0001), with two interfaces", "formula": "Hf28C120H24O74Si123", "method": "Quenched from the melt with the learned potential PET-MAD, and partly relaxed in r²SCAN with the channel's inner planes held. The barriers use this stack's line-up, HSE06 edges for the channel, and dielectric-dependent PBE0 edges for the vibrating glass. The channel is two mirrored halves, whose backs are capped with hydrogen and face each other across a gap.", "check_against_measurements": {"summary": "Barriers for holes were compared with 18 photoemission values from three groups, mostly of simple oxides on GaN. A change of insulator within one group's values was 0.63 eV off, against 1.03 eV for predicting no change, but among the metal oxides alone it was hardly better than predicting no change. Barriers for electrons failed the same check (1.6 eV off, no better than no change), and oxynitrides, the interface's own dipole and the other properties are unchecked.", "properties": {"barrier for holes": {"bar": "missed, with an error in a change of 0.63 eV, where 0.5 was allowed and predicting no change gives 1.03", "least_change_taken_as_resolved": "0.65 eV"}}, "failed": {"barrier for electrons": "an error in a change of 1.63 eV, against a bar of 0.50 and 1.60 for predicting no change"}}, "known_limit": "Against 12 measured cases on GaN and SiC, ten of this method's conduction edges were within about 0.8 eV, as often high as low. MgO's was about 3 eV too low, and that of an oxide of Al and Ti 1.5 eV too high. So a change in the barrier for electrons between insulators was no better than predicting none.", "caveats": ["By our own rule, a cell is partly crystallised if its cations' strongest Bragg peak is over half a perfect crystal's. Glassy ones have 0.15 to 0.4 of it, and some lie between.", "The hybrid's gaps of these glasses can miss those of real films by about 2 eV either way. Silica's is 9.9 eV against a measured 8.9 (Afanas'ev and Stesmans, 2000), and MgO's barriers on GaN are 2.3 eV for holes and 0.1 for electrons, against a measured 1.2 and 2.8 (Supardan and colleagues, 2019)."], "against_photoemission": "This very pair wasn't compared. In the check's HfO₂ on 4H-SiC, the insulator's conduction edge over the channel's valence edge is 0.23 eV above one group's measured value, and the barrier for holes is 0.57 eV above one group's measured value. This design may miss by another amount.", "quench_ps": 13.8, "partly_crystallised": false, "strongest_bragg_peak_of_the_cations": 0.338, "barriers_ev": {"electrons": 1.332, "holes": 2.008}, "r2scan_gap_at_one_k_point_ev": 2.876, "largest_force_left_ev_angstrom": 0.483, "structure_from_learned_potential": {"lattice_angstrom": [[9.228, 5.328, 0.0], [-9.228, 5.328, 0.0], [0.0, 0.0, 43.698]], "sites_fractional": [["Si", 0.998, 0.5069, 0.6271], ["Si", 0.1692, 0.8379, 0.6273], ["Si", 0.9988, 0.0026, 0.6267], ["Si", 0.1661, 0.3422, 0.6266], ["Si", 0.3328, 0.6688, 0.6285], ["Si", 0.332, 0.1705, 0.627], ["Si", 0.5009, 0.5062, 0.6253], ["Si", 0.6677, 0.8368, 0.6271], ["Si", 0.4988, 0.0052, 0.6283], ["Si", 0.6671, 0.336, 0.626], ["Si", 0.8335, 0.6701, 0.6279], ["Si", 0.8318, 0.167, 0.6272], ["C", 0.168, 0.6712, 0.613], ["C", 0.3332, 0.0045, 0.6131], ["C", 0.1659, 0.1717, 0.6135], ["C", 0.3329, 0.504, 0.6123], ["C", 0.4994, 0.8373, 0.6142], ["C", 0.4988, 0.3353, 0.6126], ["C", 0.6686, 0.6711, 0.6124], ["C", 0.8341, 0.0029, 0.6123], ["C", 0.6661, 0.1683, 0.6128], ["C", 0.8312, 0.5034, 0.6123], ["C", 0.0013, 0.8368, 0.6133], ["C", 0.9978, 0.3374, 0.6135], ["Si", 0.1671, 0.6676, 0.5698], ["Si", 0.3333, 0.0006, 0.5696], ["Si", 0.1665, 0.1676, 0.5696], ["Si", 0.333, 0.5008, 0.5693], ["Si", 0.4996, 0.834, 0.5702], ["Si", 0.4997, 0.3333, 0.5693], ["Si", 0.6674, 0.6676, 0.5694], ["Si", 0.8334, 0.0004, 0.5694], ["Si", 0.6665, 0.1666, 0.5696], ["Si", 0.8329, 0.5007, 0.5694], ["Si", 0.0001, 0.8336, 0.5697], ["Si", 0.9994, 0.334, 0.5698], ["C", 0.1667, 0.5, 0.5552], ["C", 0.3333, 0.8333, 0.5552], ["C", 0.1667, 1.0, 0.5552], ["C", 0.3333, 0.3333, 0.5552], ["C", 0.5, 0.6667, 0.5552], ["C", 0.5, 0.1667, 0.5552], ["C", 0.6667, 0.5, 0.5552], ["C", 0.8333, 0.8333, 0.5552], ["C", 0.6667, 1.0, 0.5552], ["C", 0.8333, 0.3333, 0.5552], ["C", 0.0, 0.6667, 0.5552], ["C", 0.0, 0.1667, 0.5552], ["Si", 0.1667, 0.5, 0.5119], ["Si", 0.3333, 0.8333, 0.5119], ["Si", 0.1667, 1.0, 0.5119], ["Si", 0.3333, 0.3333, 0.5119], ["Si", 0.5, 0.6667, 0.5119], ["Si", 0.5, 0.1667, 0.5119], ["Si", 0.6667, 0.5, 0.5119], ["Si", 0.8333, 0.8333, 0.5119], ["Si", 0.6667, 1.0, 0.5119], ["Si", 0.8333, 0.3333, 0.5119], ["Si", 0.0, 0.6667, 0.5119], ["Si", 0.0, 0.1667, 0.5119], ["C", 0.1667, 0.6667, 0.4975], ["C", 0.3333, 0.0, 0.4975], ["C", 0.1667, 0.1667, 0.4975], ["C", 0.3333, 0.5, 0.4975], ["C", 0.5, 0.8333, 0.4975], ["C", 0.5, 0.3333, 0.4975], ["C", 0.6667, 0.6667, 0.4975], ["C", 0.8333, 0.0, 0.4975], ["C", 0.6667, 0.1667, 0.4975], ["C", 0.8333, 0.5, 0.4975], ["C", 0.0, 0.8333, 0.4975], ["C", 0.0, 0.3333, 0.4975], ["Si", 0.1667, 0.6667, 0.4543], ["Si", 0.3333, 0.0, 0.4543], ["Si", 0.1667, 0.1667, 0.4543], ["Si", 0.3333, 0.5, 0.4543], ["Si", 0.5, 0.8333, 0.4543], ["Si", 0.5, 0.3333, 0.4543], ["Si", 0.6667, 0.6667, 0.4543], ["Si", 0.8333, 0.0, 0.4543], ["Si", 0.6667, 0.1667, 0.4543], ["Si", 0.8333, 0.5, 0.4543], ["Si", 0.0, 0.8333, 0.4543], ["Si", 0.0, 0.3333, 0.4543], ["C", 1.0, 0.5, 0.44], ["C", 0.1667, 0.8333, 0.44], ["C", 0.0, 0.0, 0.44], ["C", 0.1667, 0.3333, 0.44], ["C", 0.3333, 0.6667, 0.44], ["C", 0.3333, 0.1667, 0.44], ["C", 0.5, 0.5, 0.44], ["C", 0.6667, 0.8333, 0.44], ["C", 0.5, 1.0, 0.44], ["C", 0.6667, 0.3333, 0.44], ["C", 0.8333, 0.6667, 0.44], ["C", 0.8333, 0.1667, 0.44], ["Si", 1.0, 0.5, 0.3967], ["Si", 0.1667, 0.8333, 0.3967], ["Si", 0.0, 0.0, 0.3967], ["Si", 0.1667, 0.3333, 0.3967], ["Si", 0.3333, 0.6667, 0.3967], ["Si", 0.3333, 0.1667, 0.3967], ["Si", 0.5, 0.5, 0.3967], ["Si", 0.6667, 0.8333, 0.3967], ["Si", 0.5, 1.0, 0.3967], ["Si", 0.6667, 0.3333, 0.3967], ["Si", 0.8333, 0.6667, 0.3967], ["Si", 0.8333, 0.1667, 0.3967], ["C", 0.1667, 0.6667, 0.3822], ["C", 0.3333, 0.0, 0.3822], ["C", 0.1667, 0.1667, 0.3822], ["C", 0.3333, 0.5, 0.3822], ["C", 0.5, 0.8333, 0.3822], ["C", 0.5, 0.3333, 0.3822], ["C", 0.6667, 0.6667, 0.3822], ["C", 0.8333, 0.0, 0.3822], ["C", 0.6667, 0.1667, 0.3822], ["C", 0.8333, 0.5, 0.3822], ["C", 0.0, 0.8333, 0.3822], ["C", 0.0, 0.3333, 0.3822], ["H", 0.1667, 0.6667, 0.3577], ["H", 0.3333, 0.0, 0.3577], ["H", 0.1667, 0.1667, 0.3577], ["H", 0.3333, 0.5, 0.3577], ["H", 0.5, 0.8333, 0.3577], ["H", 0.5, 0.3333, 0.3577], ["H", 0.6667, 0.6667, 0.3577], ["H", 0.8333, 0.0, 0.3577], ["H", 0.6667, 0.1667, 0.3577], ["H", 0.8333, 0.5, 0.3577], ["H", 0.0, 0.8333, 0.3577], ["H", 0.0, 0.3333, 0.3577], ["Si", 0.0032, 0.5041, 0.999], ["Si", 0.1676, 0.8367, 0.0012], ["Si", 0.999, 0.0026, 0.9973], ["Si", 0.1676, 0.3354, 0.9997], ["Si", 0.3359, 0.6683, 0.9992], ["Si", 0.3339, 0.1673, 0.0012], ["Si", 0.5006, 0.498, 0.001], ["Si", 0.6667, 0.834, 0.0005], ["Si", 0.4968, 0.9994, 0.001], ["Si", 0.6675, 0.3345, 0.9999], ["Si", 0.8349, 0.6677, 0.0008], ["Si", 0.8334, 0.1687, 0.9993], ["C", 0.169, 0.6682, 0.014], ["C", 0.3328, 0.0012, 0.0153], ["C", 0.1648, 0.1674, 0.0137], ["C", 0.3344, 0.501, 0.014], ["C", 0.4995, 0.8335, 0.0145], ["C", 0.502, 0.3335, 0.0152], ["C", 0.6674, 0.6664, 0.0144], ["C", 0.8342, 0.0021, 0.0134], ["C", 0.6665, 0.1677, 0.0142], ["C", 0.8354, 0.5008, 0.0139], ["C", 0.999, 0.8365, 0.0139], ["C", 0.001, 0.3359, 0.0133], ["Si", 0.1672, 0.6667, 0.0574], ["Si", 0.3333, 0.0002, 0.0581], ["Si", 0.1656, 0.1664, 0.0572], ["Si", 0.3334, 0.5002, 0.0575], ["Si", 0.4996, 0.8331, 0.0577], ["Si", 0.5006, 0.3333, 0.058], ["Si", 0.6668, 0.6666, 0.0577], ["Si", 0.8339, 0.0006, 0.0571], ["Si", 0.6667, 0.167, 0.0575], ["Si", 0.8338, 0.4999, 0.0575], ["Si", 0.9996, 0.8345, 0.0574], ["Si", 0.0002, 0.3339, 0.0572], ["C", 0.1667, 0.5, 0.0719], ["C", 0.3333, 0.8333, 0.0719], ["C", 0.1667, 1.0, 0.0719], ["C", 0.3333, 0.3333, 0.0719], ["C", 0.5, 0.6667, 0.0719], ["C", 0.5, 0.1667, 0.0719], ["C", 0.6667, 0.5, 0.0719], ["C", 0.8333, 0.8333, 0.0719], ["C", 0.6667, 1.0, 0.0719], ["C", 0.8333, 0.3333, 0.0719], ["C", 0.0, 0.6667, 0.0719], ["C", 0.0, 0.1667, 0.0719], ["Si", 0.1667, 0.5, 0.1152], ["Si", 0.3333, 0.8333, 0.1152], ["Si", 0.1667, 1.0, 0.1152], ["Si", 0.3333, 0.3333, 0.1152], ["Si", 0.5, 0.6667, 0.1152], ["Si", 0.5, 0.1667, 0.1152], ["Si", 0.6667, 0.5, 0.1152], ["Si", 0.8333, 0.8333, 0.1152], ["Si", 0.6667, 1.0, 0.1152], ["Si", 0.8333, 0.3333, 0.1152], ["Si", 0.0, 0.6667, 0.1152], ["Si", 0.0, 0.1667, 0.1152], ["C", 0.1667, 0.6667, 0.1297], ["C", 0.3333, 0.0, 0.1297], ["C", 0.1667, 0.1667, 0.1297], ["C", 0.3333, 0.5, 0.1297], ["C", 0.5, 0.8333, 0.1297], ["C", 0.5, 0.3333, 0.1297], ["C", 0.6667, 0.6667, 0.1297], ["C", 0.8333, 0.0, 0.1297], ["C", 0.6667, 0.1667, 0.1297], ["C", 0.8333, 0.5, 0.1297], ["C", 0.0, 0.8333, 0.1297], ["C", 0.0, 0.3333, 0.1297], ["Si", 0.1667, 0.6667, 0.1729], ["Si", 0.3333, 0.0, 0.1729], ["Si", 0.1667, 0.1667, 0.1729], ["Si", 0.3333, 0.5, 0.1729], ["Si", 0.5, 0.8333, 0.1729], ["Si", 0.5, 0.3333, 0.1729], ["Si", 0.6667, 0.6667, 0.1729], ["Si", 0.8333, 0.0, 0.1729], ["Si", 0.6667, 0.1667, 0.1729], ["Si", 0.8333, 0.5, 0.1729], ["Si", 0.0, 0.8333, 0.1729], ["Si", 0.0, 0.3333, 0.1729], ["C", 1.0, 0.5, 0.1871], ["C", 0.1667, 0.8333, 0.1871], ["C", 0.0, 0.0, 0.1871], ["C", 0.1667, 0.3333, 0.1871], ["C", 0.3333, 0.6667, 0.1871], ["C", 0.3333, 0.1667, 0.1871], ["C", 0.5, 0.5, 0.1871], ["C", 0.6667, 0.8333, 0.1871], ["C", 0.5, 1.0, 0.1871], ["C", 0.6667, 0.3333, 0.1871], ["C", 0.8333, 0.6667, 0.1871], ["C", 0.8333, 0.1667, 0.1871], ["Si", 1.0, 0.5, 0.2305], ["Si", 0.1667, 0.8333, 0.2305], ["Si", 0.0, 0.0, 0.2305], ["Si", 0.1667, 0.3333, 0.2305], ["Si", 0.3333, 0.6667, 0.2305], ["Si", 0.3333, 0.1667, 0.2305], ["Si", 0.5, 0.5, 0.2305], ["Si", 0.6667, 0.8333, 0.2305], ["Si", 0.5, 1.0, 0.2305], ["Si", 0.6667, 0.3333, 0.2305], ["Si", 0.8333, 0.6667, 0.2305], ["Si", 0.8333, 0.1667, 0.2305], ["C", 0.1667, 0.6667, 0.2449], ["C", 0.3333, 0.0, 0.2449], ["C", 0.1667, 0.1667, 0.2449], ["C", 0.3333, 0.5, 0.2449], ["C", 0.5, 0.8333, 0.2449], ["C", 0.5, 0.3333, 0.2449], ["C", 0.6667, 0.6667, 0.2449], ["C", 0.8333, 0.0, 0.2449], ["C", 0.6667, 0.1667, 0.2449], ["C", 0.8333, 0.5, 0.2449], ["C", 0.0, 0.8333, 0.2449], ["C", 0.0, 0.3333, 0.2449], ["H", 0.1667, 0.6667, 0.2694], ["H", 0.3333, 0.0, 0.2694], ["H", 0.1667, 0.1667, 0.2694], ["H", 0.3333, 0.5, 0.2694], ["H", 0.5, 0.8333, 0.2694], ["H", 0.5, 0.3333, 0.2694], ["H", 0.6667, 0.6667, 0.2694], ["H", 0.8333, 0.0, 0.2694], ["H", 0.6667, 0.1667, 0.2694], ["H", 0.8333, 0.5, 0.2694], ["H", 0.0, 0.8333, 0.2694], ["H", 0.0, 0.3333, 0.2694], ["O", 0.505, 0.9964, 0.7738], ["Si", 0.7528, 0.6286, 0.7432], ["Hf", 0.5174, 0.7549, 0.9302], ["O", 0.1647, 0.1497, 0.9118], ["Hf", 0.0064, 0.6805, 0.6924], ["Hf", 0.5065, 0.214, 0.8713], ["O", 0.9936, 0.0075, 0.9596], ["Hf", 0.3908, 0.0159, 0.8042], ["O", 0.1592, 0.8371, 0.9644], ["O", 0.5565, 0.1073, 0.8342], ["O", 0.8957, 0.2756, 0.7764], ["Hf", 0.1565, 0.1958, 0.6909], ["O", 0.6656, 0.2044, 0.8953], ["O", 0.0073, 0.8645, 0.9116], ["O", 0.2904, 0.8257, 0.8271], ["O", 0.385, 0.879, 0.7217], ["O", 0.1829, 0.6876, 0.9135], ["O", 0.0286, 0.3861, 0.8952], ["O", 0.5108, 0.196, 0.713], ["O", 0.6596, 0.3302, 0.664], ["Hf", 0.3168, 0.3602, 0.8194], ["O", 0.5021, 0.4852, 0.9634], ["O", 0.8166, 0.3326, 0.7174], ["O", 0.0395, 0.0291, 0.7697], ["O", 0.3386, 0.3429, 0.7115], ["O", 0.0937, 0.5923, 0.7789], ["O", 0.3283, 0.654, 0.6653], ["O", 0.3423, 0.6643, 0.961], ["O", 0.6148, 0.9587, 0.9137], ["Hf", 0.0232, 0.7134, 0.9333], ["O", 0.6043, 0.4791, 0.7314], ["O", 0.7736, 0.7697, 0.7241], ["Hf", 0.3289, 0.9911, 0.7006], ["O", 0.6747, 0.3698, 0.8455], ["O", 0.8366, 0.6563, 0.9626], ["O", 0.9953, 0.5275, 0.6635], ["O", 0.644, 0.8302, 0.7828], ["O", 0.4376, 0.7353, 0.8824], ["Hf", 0.6971, 0.7335, 0.8149], ["Si", 0.1322, 0.9636, 0.7548], ["Si", 0.0102, 0.0131, 0.9215], ["O", 0.1766, 0.8461, 0.6657], ["O", 0.6222, 0.2997, 0.7793], ["O", 0.6088, 0.6467, 0.9123], ["O", 0.3307, 0.4868, 0.9127], ["O", 0.677, 0.6167, 0.8586], ["O", 0.175, 0.3462, 0.9614], ["O", 0.2601, 0.4802, 0.8509], ["O", 0.8281, 0.1766, 0.9618], ["O", 0.1712, 0.8866, 0.7825], ["Hf", 0.2739, 0.5482, 0.7053], ["O", 0.9164, 0.4686, 0.8238], ["O", 0.8491, 0.6781, 0.6653], ["Hf", 0.9767, 0.4574, 0.7458], ["O", 0.9933, 0.1131, 0.7189], ["O", 0.3002, 0.3472, 0.7722], ["Hf", 0.323, 0.3037, 0.9337], ["O", 0.1002, 0.2831, 0.8143], ["Hf", 0.1523, 0.489, 0.9298], ["Hf", 0.82, 0.9361, 0.6979], ["O", 0.2893, 0.0959, 0.742], ["Hf", 0.2912, 0.7963, 0.8738], ["O", 0.3545, 0.003, 0.8794], ["Hf", 0.0631, 0.2303, 0.7689], ["Hf", 0.8314, 0.5655, 0.8582], ["O", 0.1173, 0.3842, 0.7351], ["O", 0.128, 0.6098, 0.7149], ["Hf", 0.5257, 0.3786, 0.6908], ["O", 0.7445, 0.6375, 0.7791], ["O", 0.8198, 0.1541, 0.6646], ["Hf", 0.5396, 0.8585, 0.749], ["O", 0.4875, 0.5683, 0.8205], ["O", 0.0163, 0.5184, 0.9608], ["O", 0.6586, 0.8243, 0.9637], ["O", 0.8932, 0.0351, 0.9021], ["O", 0.0853, 0.6357, 0.8579], ["O", 0.8506, 0.2118, 0.8457], ["O", 0.6898, 0.0007, 0.7183], ["Hf", 0.078, 0.7021, 0.8115], ["O", 0.8863, 0.602, 0.7324], ["Hf", 0.4497, 0.2899, 0.7591], ["Hf", 0.7408, 0.2719, 0.811], ["O", 0.5056, 0.508, 0.6624], ["Hf", 0.7514, 0.0385, 0.8744], ["Hf", 0.0462, 0.4037, 0.8501], ["O", 0.6701, 0.3362, 0.9614], ["Hf", 0.6839, 0.1703, 0.695], ["O", 0.5093, 0.3368, 0.9117], ["O", 0.3344, 0.1753, 0.9645], ["O", 0.433, 0.6579, 0.7318], ["O", 0.1633, 0.3494, 0.6651], ["O", 0.3257, 0.1738, 0.666], ["O", 0.0989, 0.8834, 0.7204], ["Hf", 0.6688, 0.5134, 0.933], ["O", 0.0015, 0.0121, 0.665], ["O", 0.4928, 0.0011, 0.9636], ["O", 0.8424, 0.5593, 0.9056], ["O", 0.6838, 0.8425, 0.6638], ["Hf", 0.4678, 0.5579, 0.8713], ["O", 0.3636, 0.1929, 0.8036], ["O", 0.9134, 0.7301, 0.8272], ["Hf", 0.6559, 0.1442, 0.9386], ["O", 0.7157, 0.8884, 0.8459], ["O", 0.4924, 0.0222, 0.6658], ["O", 0.4011, 0.3354, 0.8599]]}, "structure_after_r2scan": {"lattice_angstrom": [[9.228, 5.328, 0.0], [-9.228, 5.328, 0.0], [0.0, 0.0, 43.698]], "sites_fractional": [["Si", 0.997, 0.501, 0.6264], ["Si", 0.1671, 0.8321, 0.6271], ["Si", 0.0001, 0.0017, 0.6269], ["Si", 0.166, 0.3355, 0.6272], ["Si", 0.3343, 0.6648, 0.6266], ["Si", 0.3315, 0.1637, 0.6255], ["Si", 0.4984, 0.4975, 0.6272], ["Si", 0.6666, 0.8332, 0.6266], ["Si", 0.4971, 0.9993, 0.6272], ["Si", 0.6658, 0.3315, 0.6267], ["Si", 0.8335, 0.6701, 0.6287], ["Si", 0.8307, 0.1638, 0.6268], ["C", 0.1671, 0.6663, 0.6128], ["C", 0.3312, 0.9976, 0.6124], ["C", 0.166, 0.1676, 0.6129], ["C", 0.3333, 0.4987, 0.6125], ["C", 0.5, 0.834, 0.613], ["C", 0.4987, 0.3314, 0.6124], ["C", 0.6659, 0.6653, 0.6135], ["C", 0.8339, 0.9995, 0.6123], ["C", 0.6651, 0.1652, 0.6126], ["C", 0.8303, 0.5017, 0.6131], ["C", 0.0005, 0.8341, 0.6136], ["C", 0.998, 0.3333, 0.6133], ["Si", 0.1669, 0.6668, 0.5696], ["Si", 0.3329, 0.9991, 0.5693], ["Si", 0.1663, 0.1669, 0.5695], ["Si", 0.3333, 0.4995, 0.5695], ["Si", 0.5001, 0.8337, 0.5697], ["Si", 0.4998, 0.3331, 0.5694], ["Si", 0.6666, 0.666, 0.5699], ["Si", 0.8335, 1.0, 0.5694], ["Si", 0.6662, 0.1662, 0.5695], ["Si", 0.8323, 0.5005, 0.5698], ["Si", 0.9999, 0.8333, 0.5699], ["Si", 0.9996, 0.3333, 0.5698], ["C", 0.1667, 0.5, 0.5552], ["C", 0.3333, 0.8333, 0.5552], ["C", 0.1667, 1.0, 0.5552], ["C", 0.3333, 0.3333, 0.5552], ["C", 0.5, 0.6667, 0.5552], ["C", 0.5, 0.1667, 0.5552], ["C", 0.6667, 0.5, 0.5552], ["C", 0.8333, 0.8333, 0.5552], ["C", 0.6667, 1.0, 0.5552], ["C", 0.8333, 0.3333, 0.5552], ["C", 0.0, 0.6667, 0.5552], ["C", 0.0, 0.1667, 0.5552], ["Si", 0.1667, 0.5, 0.5119], ["Si", 0.3333, 0.8333, 0.5119], ["Si", 0.1667, 1.0, 0.5119], ["Si", 0.3333, 0.3333, 0.5119], ["Si", 0.5, 0.6667, 0.5119], ["Si", 0.5, 0.1667, 0.5119], ["Si", 0.6667, 0.5, 0.5119], ["Si", 0.8333, 0.8333, 0.5119], ["Si", 0.6667, 1.0, 0.5119], ["Si", 0.8333, 0.3333, 0.5119], ["Si", 0.0, 0.6667, 0.5119], ["Si", 0.0, 0.1667, 0.5119], ["C", 0.1667, 0.6667, 0.4975], ["C", 0.3333, 0.0, 0.4975], ["C", 0.1667, 0.1667, 0.4975], ["C", 0.3333, 0.5, 0.4975], ["C", 0.5, 0.8333, 0.4975], ["C", 0.5, 0.3333, 0.4975], ["C", 0.6667, 0.6667, 0.4975], ["C", 0.8333, 0.0, 0.4975], ["C", 0.6667, 0.1667, 0.4975], ["C", 0.8333, 0.5, 0.4975], ["C", 0.0, 0.8333, 0.4975], ["C", 0.0, 0.3333, 0.4975], ["Si", 0.1667, 0.6667, 0.4543], ["Si", 0.3333, 0.0, 0.4543], ["Si", 0.1667, 0.1667, 0.4543], ["Si", 0.3333, 0.5, 0.4543], ["Si", 0.5, 0.8333, 0.4543], ["Si", 0.5, 0.3333, 0.4543], ["Si", 0.6667, 0.6667, 0.4543], ["Si", 0.8333, 0.0, 0.4543], ["Si", 0.6667, 0.1667, 0.4543], ["Si", 0.8333, 0.5, 0.4543], ["Si", 0.0, 0.8333, 0.4543], ["Si", 0.0, 0.3333, 0.4543], ["C", 1.0, 0.5, 0.44], ["C", 0.1667, 0.8333, 0.44], ["C", 0.0, 0.0, 0.44], ["C", 0.1667, 0.3333, 0.44], ["C", 0.3333, 0.6667, 0.44], ["C", 0.3333, 0.1667, 0.44], ["C", 0.5, 0.5, 0.44], ["C", 0.6667, 0.8333, 0.44], ["C", 0.5, 1.0, 0.44], ["C", 0.6667, 0.3333, 0.44], ["C", 0.8333, 0.6667, 0.44], ["C", 0.8333, 0.1667, 0.44], ["Si", 1.0, 0.5, 0.3967], ["Si", 0.1667, 0.8333, 0.3967], ["Si", 0.0, 0.0, 0.3967], ["Si", 0.1667, 0.3333, 0.3967], ["Si", 0.3333, 0.6667, 0.3967], ["Si", 0.3333, 0.1667, 0.3967], ["Si", 0.5, 0.5, 0.3967], ["Si", 0.6667, 0.8333, 0.3967], ["Si", 0.5, 1.0, 0.3967], ["Si", 0.6667, 0.3333, 0.3967], ["Si", 0.8333, 0.6667, 0.3967], ["Si", 0.8333, 0.1667, 0.3967], ["C", 0.1667, 0.6667, 0.3822], ["C", 0.3333, 0.0, 0.3822], ["C", 0.1667, 0.1667, 0.3822], ["C", 0.3333, 0.5, 0.3822], ["C", 0.5, 0.8333, 0.3822], ["C", 0.5, 0.3333, 0.3822], ["C", 0.6667, 0.6667, 0.3822], ["C", 0.8333, 0.0, 0.3822], ["C", 0.6667, 0.1667, 0.3822], ["C", 0.8333, 0.5, 0.3822], ["C", 0.0, 0.8333, 0.3822], ["C", 0.0, 0.3333, 0.3822], ["H", 0.1667, 0.6667, 0.3577], ["H", 0.3333, 0.0, 0.3577], ["H", 0.1667, 0.1667, 0.3577], ["H", 0.3333, 0.5, 0.3577], ["H", 0.5, 0.8333, 0.3577], ["H", 0.5, 0.3333, 0.3577], ["H", 0.6667, 0.6667, 0.3577], ["H", 0.8333, 0.0, 0.3577], ["H", 0.6667, 0.1667, 0.3577], ["H", 0.8333, 0.5, 0.3577], ["H", 0.0, 0.8333, 0.3577], ["H", 0.0, 0.3333, 0.3577], ["Si", 0.0025, 0.5023, 0.9997], ["Si", 0.1677, 0.8341, 0.0013], ["Si", 0.9989, 0.9997, 0.998], ["Si", 0.1668, 0.3335, 0.001], ["Si", 0.335, 0.6664, 0.9998], ["Si", 0.334, 0.1654, 0.0014], ["Si", 0.5014, 0.4978, 0.0012], ["Si", 0.665, 0.8318, 0.0001], ["Si", 0.4973, 0.9988, 0.001], ["Si", 0.6657, 0.3315, 0.9993], ["Si", 0.8352, 0.6665, 0.0002], ["Si", 0.8319, 0.1667, 0.9989], ["C", 0.1684, 0.6665, 0.0145], ["C", 0.3328, 0.9995, 0.0153], ["C", 0.1649, 0.1653, 0.014], ["C", 0.3345, 0.4996, 0.0146], ["C", 0.4993, 0.8327, 0.0146], ["C", 0.5016, 0.3322, 0.0151], ["C", 0.6683, 0.6663, 0.0143], ["C", 0.8334, 0.0003, 0.0131], ["C", 0.6664, 0.1665, 0.0142], ["C", 0.8339, 0.4988, 0.0137], ["C", 0.9994, 0.8345, 0.014], ["C", 0.9995, 0.3335, 0.0136], ["Si", 0.1671, 0.6664, 0.0576], ["Si", 0.3332, 0.9998, 0.058], ["Si", 0.1657, 0.166, 0.0574], ["Si", 0.3336, 0.5, 0.0577], ["Si", 0.4996, 0.833, 0.0576], ["Si", 0.5006, 0.333, 0.0579], ["Si", 0.6672, 0.6666, 0.0576], ["Si", 0.8335, 0.0001, 0.0569], ["Si", 0.6666, 0.1668, 0.0574], ["Si", 0.8333, 0.4994, 0.0573], ["Si", 0.9994, 0.8338, 0.0573], ["Si", 0.9996, 0.3333, 0.0573], ["C", 0.1667, 0.5, 0.0719], ["C", 0.3333, 0.8333, 0.0719], ["C", 0.1667, 1.0, 0.0719], ["C", 0.3333, 0.3333, 0.0719], ["C", 0.5, 0.6667, 0.0719], ["C", 0.5, 0.1667, 0.0719], ["C", 0.6667, 0.5, 0.0719], ["C", 0.8333, 0.8333, 0.0719], ["C", 0.6667, 1.0, 0.0719], ["C", 0.8333, 0.3333, 0.0719], ["C", 0.0, 0.6667, 0.0719], ["C", 0.0, 0.1667, 0.0719], ["Si", 0.1667, 0.5, 0.1152], ["Si", 0.3333, 0.8333, 0.1152], ["Si", 0.1667, 1.0, 0.1152], ["Si", 0.3333, 0.3333, 0.1152], ["Si", 0.5, 0.6667, 0.1152], ["Si", 0.5, 0.1667, 0.1152], ["Si", 0.6667, 0.5, 0.1152], ["Si", 0.8333, 0.8333, 0.1152], ["Si", 0.6667, 1.0, 0.1152], ["Si", 0.8333, 0.3333, 0.1152], ["Si", 0.0, 0.6667, 0.1152], ["Si", 0.0, 0.1667, 0.1152], ["C", 0.1667, 0.6667, 0.1297], ["C", 0.3333, 0.0, 0.1297], ["C", 0.1667, 0.1667, 0.1297], ["C", 0.3333, 0.5, 0.1297], ["C", 0.5, 0.8333, 0.1297], ["C", 0.5, 0.3333, 0.1297], ["C", 0.6667, 0.6667, 0.1297], ["C", 0.8333, 0.0, 0.1297], ["C", 0.6667, 0.1667, 0.1297], ["C", 0.8333, 0.5, 0.1297], ["C", 0.0, 0.8333, 0.1297], ["C", 0.0, 0.3333, 0.1297], ["Si", 0.1667, 0.6667, 0.1729], ["Si", 0.3333, 0.0, 0.1729], ["Si", 0.1667, 0.1667, 0.1729], ["Si", 0.3333, 0.5, 0.1729], ["Si", 0.5, 0.8333, 0.1729], ["Si", 0.5, 0.3333, 0.1729], ["Si", 0.6667, 0.6667, 0.1729], ["Si", 0.8333, 0.0, 0.1729], ["Si", 0.6667, 0.1667, 0.1729], ["Si", 0.8333, 0.5, 0.1729], ["Si", 0.0, 0.8333, 0.1729], ["Si", 0.0, 0.3333, 0.1729], ["C", 1.0, 0.5, 0.1871], ["C", 0.1667, 0.8333, 0.1871], ["C", 0.0, 0.0, 0.1871], ["C", 0.1667, 0.3333, 0.1871], ["C", 0.3333, 0.6667, 0.1871], ["C", 0.3333, 0.1667, 0.1871], ["C", 0.5, 0.5, 0.1871], ["C", 0.6667, 0.8333, 0.1871], ["C", 0.5, 1.0, 0.1871], ["C", 0.6667, 0.3333, 0.1871], ["C", 0.8333, 0.6667, 0.1871], ["C", 0.8333, 0.1667, 0.1871], ["Si", 1.0, 0.5, 0.2305], ["Si", 0.1667, 0.8333, 0.2305], ["Si", 0.0, 0.0, 0.2305], ["Si", 0.1667, 0.3333, 0.2305], ["Si", 0.3333, 0.6667, 0.2305], ["Si", 0.3333, 0.1667, 0.2305], ["Si", 0.5, 0.5, 0.2305], ["Si", 0.6667, 0.8333, 0.2305], ["Si", 0.5, 1.0, 0.2305], ["Si", 0.6667, 0.3333, 0.2305], ["Si", 0.8333, 0.6667, 0.2305], ["Si", 0.8333, 0.1667, 0.2305], ["C", 0.1667, 0.6667, 0.2449], ["C", 0.3333, 0.0, 0.2449], ["C", 0.1667, 0.1667, 0.2449], ["C", 0.3333, 0.5, 0.2449], ["C", 0.5, 0.8333, 0.2449], ["C", 0.5, 0.3333, 0.2449], ["C", 0.6667, 0.6667, 0.2449], ["C", 0.8333, 0.0, 0.2449], ["C", 0.6667, 0.1667, 0.2449], ["C", 0.8333, 0.5, 0.2449], ["C", 0.0, 0.8333, 0.2449], ["C", 0.0, 0.3333, 0.2449], ["H", 0.1667, 0.6667, 0.2694], ["H", 0.3333, 0.0, 0.2694], ["H", 0.1667, 0.1667, 0.2694], ["H", 0.3333, 0.5, 0.2694], ["H", 0.5, 0.8333, 0.2694], ["H", 0.5, 0.3333, 0.2694], ["H", 0.6667, 0.6667, 0.2694], ["H", 0.8333, 0.0, 0.2694], ["H", 0.6667, 0.1667, 0.2694], ["H", 0.8333, 0.5, 0.2694], ["H", 0.0, 0.8333, 0.2694], ["H", 0.0, 0.3333, 0.2694], ["O", 0.5066, 0.9122, 0.773], ["Si", 0.7246, 0.568, 0.743], ["Hf", 0.5091, 0.7318, 0.9302], ["O", 0.158, 0.1522, 0.9129], ["Hf", 0.9966, 0.6553, 0.6931], ["Hf", 0.486, 0.1522, 0.8619], ["O", 0.9954, 0.001, 0.9604], ["Hf", 0.3838, 0.946, 0.7994], ["O", 0.1615, 0.83, 0.9645], ["O", 0.5525, 0.0336, 0.8308], ["O", 0.8931, 0.2073, 0.7754], ["Hf", 0.1282, 0.1882, 0.6967], ["O", 0.6207, 0.2068, 0.8974], ["O", 0.0225, 0.8635, 0.9122], ["O", 0.2872, 0.7582, 0.8236], ["O", 0.3603, 0.8341, 0.714], ["O", 0.1842, 0.6711, 0.9123], ["O", 0.0176, 0.3502, 0.8984], ["O", 0.51, 0.153, 0.7139], ["O", 0.6548, 0.3212, 0.6644], ["Hf", 0.3206, 0.3137, 0.8211], ["O", 0.5048, 0.4882, 0.9636], ["O", 0.7983, 0.2758, 0.7185], ["O", 0.054, 0.9828, 0.7729], ["O", 0.3023, 0.1991, 0.7162], ["O", 0.0732, 0.513, 0.7773], ["O", 0.341, 0.6578, 0.6633], ["O", 0.3383, 0.6587, 0.962], ["O", 0.6035, 0.942, 0.9122], ["Hf", 0.0293, 0.7072, 0.933], ["O", 0.5725, 0.422, 0.7315], ["O", 0.7347, 0.7161, 0.7283], ["Hf", 0.3164, 0.9798, 0.6995], ["O", 0.671, 0.3064, 0.8399], ["O", 0.8392, 0.6561, 0.962], ["O", 0.9883, 0.5166, 0.6629], ["O", 0.6982, 0.796, 0.7887], ["O", 0.4616, 0.7176, 0.8784], ["Hf", 0.7092, 0.6596, 0.8186], ["Si", 0.1343, 0.9057, 0.7581], ["Si", 0.0128, 0.0044, 0.9228], ["O", 0.1688, 0.8318, 0.6657], ["O", 0.6224, 0.2257, 0.7777], ["O", 0.625, 0.65, 0.9122], ["O", 0.3329, 0.4969, 0.9153], ["O", 0.673, 0.5378, 0.8626], ["O", 0.1719, 0.3419, 0.9629], ["O", 0.2607, 0.4241, 0.8549], ["O", 0.8235, 0.1737, 0.9614], ["O", 0.1428, 0.8024, 0.7839], ["Hf", 0.3087, 0.6338, 0.707], ["O", 0.9203, 0.3922, 0.8259], ["O", 0.8515, 0.6926, 0.6673], ["Hf", 0.972, 0.3862, 0.7425], ["O", 0.9682, 0.0431, 0.7223], ["O", 0.3002, 0.2856, 0.7742], ["Hf", 0.3183, 0.3024, 0.9363], ["O", 0.1016, 0.2309, 0.8161], ["Hf", 0.142, 0.475, 0.9313], ["Hf", 0.821, 0.8754, 0.6962], ["O", 0.3129, 0.0118, 0.7538], ["Hf", 0.2923, 0.7456, 0.8705], ["O", 0.3372, 0.9459, 0.8728], ["Hf", 0.067, 0.1748, 0.7707], ["Hf", 0.8254, 0.4856, 0.8612], ["O", 0.1119, 0.315, 0.7317], ["O", 0.104, 0.5643, 0.7158], ["Hf", 0.5001, 0.3267, 0.6893], ["O", 0.7212, 0.5571, 0.7792], ["O", 0.8166, 0.1487, 0.6639], ["Hf", 0.5957, 0.8098, 0.7543], ["O", 0.4915, 0.5201, 0.8239], ["O", 0.0158, 0.5148, 0.9616], ["O", 0.6506, 0.8196, 0.9633], ["O", 0.8805, 0.0019, 0.9041], ["O", 0.0889, 0.5718, 0.8577], ["O", 0.839, 0.1399, 0.849], ["O", 0.6886, 0.9462, 0.7174], ["Hf", 0.0701, 0.6214, 0.8117], ["O", 0.8589, 0.5584, 0.7279], ["Hf", 0.4518, 0.2288, 0.7602], ["Hf", 0.7408, 0.2015, 0.8102], ["O", 0.496, 0.4799, 0.6647], ["Hf", 0.7326, 0.9558, 0.8736], ["Hf", 0.0439, 0.336, 0.8537], ["O", 0.664, 0.33, 0.9608], ["Hf", 0.6703, 0.1076, 0.6962], ["O", 0.4923, 0.3708, 0.9098], ["O", 0.3365, 0.1717, 0.9645], ["O", 0.4363, 0.6294, 0.7379], ["O", 0.1655, 0.3334, 0.6647], ["O", 0.3298, 0.1549, 0.6636], ["O", 0.098, 0.8531, 0.7219], ["Hf", 0.6737, 0.5054, 0.9326], ["O", 0.0012, 0.0093, 0.6654], ["O", 0.4945, 0.0029, 0.9637], ["O", 0.8515, 0.5368, 0.9078], ["O", 0.679, 0.8347, 0.6636], ["Hf", 0.4724, 0.5099, 0.8752], ["O", 0.3787, 0.1392, 0.8085], ["O", 0.9005, 0.6418, 0.8287], ["Hf", 0.6502, 0.1282, 0.9363], ["O", 0.7427, 0.8146, 0.8492], ["O", 0.4877, 0.005, 0.665], ["O", 0.3926, 0.2759, 0.8599]]}, "definitions": "The barrier for holes is the channel's valence edge less the insulator's, and that for electrons is the insulator's conduction edge less the channel's. By our own rule, the glass's valence edge passes over one filled level for every 20 anions, which in oxides usually puts it 0.2 to 0.7 eV under the highest, and with nitrogen can put it further. Its conduction edge passes over up to as many empty levels that are spread over fewer than ten atoms.", "run_times": ["r²SCAN and HSE06 on the channel's crystal (8 atoms): 8 s on 16 vCPUs (Intel Xeon).", "melt, quench and vibrations of the glass with PET-MAD, 6 runs (99 atoms): 1,576 to 2,757 s each on 4 vCPUs (AMD EPYC).", "r²SCAN relaxation of the glass in the DFT code, 6 runs (99 atoms): 158 to 299 s each on 16 vCPUs (AMD EPYC, Intel Xeon).", "levels of the glass in the DFT code, once with HSE06 and twice with dielectric-dependent PBE0, 6 runs (99 atoms): 419 to 753 s each on 16 vCPUs (AMD EPYC, Intel Xeon).", "melt and quench of the insulator on the channel with PET-MAD, 10 runs (273 atoms): 605 to 1,688 s each on 16 vCPUs (AMD EPYC, Intel Xeon).", "r²SCAN relaxation of the stack in the DFT code, 10 runs (369 atoms): 255 to 599 s each on 16 vCPUs (Intel Xeon)."]}